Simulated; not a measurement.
{"material": "amorphous Si₆₁Y₃₉ oxynitride with 31% N", "nominal_atomic_percent": {"N": 18.9, "O": 42.08, "Si": 23.8, "Y": 15.22}, "how_its_cells_were_made": "The learned potential PET-MAD-S 1.6 cooled 6 melts of about 100 atoms (starting temperature 3800 to 4300 K) at 83 to 94 K/ps, with its pressure corrected to DFT's, to 45% of their starting temperature, and then to 300 K in a few ps. VASP, in r²SCAN+rVV10 without spin, then relaxed each glass's atoms and volume at 0 K. Springs kept the hot anions from pairing. So fast a quench leaves more disorder than a real glass has, and the composition may really crystallise or unmix.", "cells": 6, "density": {"method": "The volume that VASP's r²SCAN+rVV10 gave after the learned potential's quench.", "known_error": "It was 4% from the measured density (root mean square) in 45 oxide glasses and dense films.", "g_per_cm3": 3.78}, "thermal_conductivity": {"method": "Calculated by the harmonic theory of Allen and Feldman, in r²SCAN+rVV10 without spin, by our plane-wave PAW DFT code. That relaxed each cell's atoms again at its volume, to 0.003 eV/Å, and found its force constants by perturbation theory, at 500 eV and Γ. They were interpolated to 4×4×4 wavevectors, with the long-ranged forces of the Born charges. A mode's diffusivity sums its couplings to the others by the heat flux, and we gave that sum's delta function a Gaussian's standard deviation of 1.4 meV, which is four spacings of the lower half of the modes. The modes have Bose–Einstein statistics, and the structure is frozen at every temperature. Anharmonicity, the long free paths of sound waves, any electrons' heat and a film's interfaces are left out.", "known_error": "It usually reads low, and it failed its check on films. For about 55 bulk oxide glasses at room temperature, it gave a median 0.8 of the measured value, and 0.65 to 1.1 for eight in ten. About a quarter of those were measured as diffusivities, which we multiplied by our own heat capacities. For 19 oxide and nitride films the median was 0.8 too, but that range was 0.5 to 1.6, and it predicted the changes between one laboratory's films no better than assuming none. In–Zn and In–Ga–Zn oxides read 0.45 to 0.75, and no oxide of Hf or Zr could be checked. Other temperatures are nearly unchecked, and the cold values can be much lower still, as Si₃N₄'s was at 100 K.", "numerical_tests": "In tests on three to fourteen oxide cells each, other k-points, a higher cutoff or HSE06 moved the value at 300 K by under 2%. Twice the atoms moved Al₂O₃'s by 2%, and SiO₂'s by −1 ± 8%. VASP's force constants, with our own sum, agreed within 3% in two cells.", "cautions": ["Some of these results are doubtful; see the notes after them."], "at_300_k_w_per_m_k": 0.774, "its_standard_error_over_the_cells": 0.02, "by_cell_at_300_k_w_per_m_k": {"1": 0.755, "2": 0.805, "3": 0.765, "4": 0.707, "5": 0.761, "6": 0.854}, "thermal_diffusivity_at_300_k_mm2_per_s": 0.372, "by_temperature_w_per_m_k": {"100 K": 0.393, "150 K": 0.541, "200 K": 0.644, "250 K": 0.719, "300 K": 0.774, "400 K": 0.849, "500 K": 0.895, "600 K": 0.924}, "notes_on_the_results": {"cautions": ["In cell 6, some interpolated modes away from Γ are imaginary, and are left out."]}}, "minimum_thermal_conductivity": {"method": "Cahill and Pohl's formula, for comparison, with the speeds of sound from Voigt's averages of VASP's r²SCAN+rVV10 elastic constants. For those a learned potential proposed how the ions follow a strain.", "known_error": "For about 75 oxides and nitrides, the value at 300 K was a median 1.0 times the measured one, and 0.7 to 1.6 for eight in ten. Such cells' Young's moduli average about a fifth under the measured ones, so the speeds are probably a tenth low.", "longitudinal_and_transverse_speeds_km_per_s": [6.22, 3.43], "at_300_k_w_per_m_k": 1.1, "at_high_temperature_w_per_m_k": 1.3}, "thermodynamics": {"method": "Our harmonic sums over the same r²SCAN+rVV10 modes of our DFT code, at constant volume.", "known_error": "They weren't checked against measurements. They leave out anharmonicity, expansion, the glass transition and the configurational entropy.", "heat_capacity_j_per_g_k": {"100 K": 0.205, "150 K": 0.319, "200 K": 0.413, "250 K": 0.489, "300 K": 0.55, "400 K": 0.638, "500 K": 0.695, "600 K": 0.733}, "vibrational_entropy_at_300_k_j_per_k_and_mole_of_atoms": 15.8, "zero_point_energy_mev_per_atom": 90.0}, "vibrations": {"method": "Our sums over the same harmonic r²SCAN+rVV10 modes and Allen–Feldman diffusivities of our DFT code, with the cells pooled. A participation ratio is 1 where all atoms share a mode's energy equally.", "known_error": "They weren't checked against measurements. In four cells of various glasses, VASP's wavenumbers agreed within about 5 cm⁻¹ (root mean square). So small a cell describes the lowest band poorly, and overstates a localised mode's participation ratio.", "columns": ["per cent of the modes", "their mean diffusivity in mm²/s", "per cent of the conductivity at 300 K", "their mean participation ratio at Γ", "per cent of the infrared intensity at Γ, by the Born charges of every cell"], "by_wavenumber_per_cm": {"0 to 100": [5.9, 0.744, 17.8, 0.2, 0.8], "100 to 200": [15.1, 0.51, 30.2, 0.3, 3.8], "200 to 300": [14.2, 0.37, 19.3, 0.42, 6.5], "300 to 400": [12.7, 0.294, 12.3, 0.43, 6.3], "400 to 500": [11.7, 0.276, 9.2, 0.39, 9.8], "500 to 600": [9.1, 0.246, 5.4, 0.34, 8.7], "600 to 700": [5.3, 0.145, 1.5, 0.21, 4.2], "700 to 800": [5.0, 0.126, 1.0, 0.19, 8.5], "800 to 900": [6.5, 0.15, 1.2, 0.16, 18.4], "900 to 1000": [7.4, 0.205, 1.4, 0.17, 17.8], "1000 to 1100": [4.9, 0.18, 0.6, 0.11, 9.8], "1100 to 1200": [1.8, 0.146, 0.1, 0.05, 4.2], "1200 to 1300": [0.4, 0.034, 0.0, 0.02, 1.0]}}, "dielectric_response": {"method": "Perturbation theory in r²SCAN+rVV10 by our DFT code, on a shifted 2×2×2 mesh, with the ions' part from the harmonic modes at Γ. One soft mode can dominate that part in a cell, so these are medians over every cell.", "known_error": "These weren't themselves checked against measurements. In 356 oxide cells both constants were a median 2% above those of a method in VASP, whose static constant erred by about 25% against measured oxides. That one was 1.6 to 1.8 times too high for five of nine films with much La or Zr, and only 0.4 to 0.6 of the four highest measured constants, those of Nb₂O₅, SrTa₂O₆, LaLuO₃ and a bismuth borate.", "electronic_dielectric_constant": 3.48, "static_dielectric_constant": 11.2, "mean_born_charges_e": {"N": -2.41, "O": -2.04, "Si": 3.17, "Y": 3.67}}, "run_times": ["r²SCAN+rVV10 relaxation, perturbation theory with a field and Allen–Feldman sums in our DFT code, 6 runs (97 to 100 atoms): 396 to 554 s each on 16 vCPUs (AMD EPYC)."]}